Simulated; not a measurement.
{"formula": "YAgTe2", "space_group": "P2_1/c", "property": "spin–orbit splittings at the band edges", "method": {"name": "r²SCAN with spin–orbit coupling", "program": "dft", "known_error": "In our tests on 11 semiconductors with no atom heavier than tellurium, r²SCAN's split-off energies were typically 5% under the measured ones (in Carrier and Wei, arXiv:cond-mat/0403409), while its gaps are usually too narrow, and its spin splittings have had only one test against measurement (Sakano et al., arXiv:1205.3005)."}, "notes": ["The bands, and so the gap, were made self-consistent with spin–orbit coupling, with no atom moved.", "The crystal has an inversion, which with time reversal keeps every level twofold, so no band's spins are split.", "The remaining notes are on the crystal's structure and ground state.", "r²SCAN+rVV10 puts Cu's and Ag's filled d levels too high, so such a compound's gap is typically 0.6 to 1.1 eV too narrow, and can close.", "With spin–orbit coupling a gap in r²SCAN+rVV10 is usually too narrow, so it needn't be nearer the real one than the gap without."], "caution": "Some of these results are doubtful; see the notes after them.", "structure": {"cell": {"a": 9.191, "b": 6.198, "c": 8.689, "beta": 91.95}, "sites": [["Ag", "4e", 0.0939, 0.0438, 0.3773], ["Y", "4e", 0.3764, 0.7369, 0.3682], ["Te", "4e", 0.1482, 0.7016, 0.6091], ["Te", "4e", 0.3825, 0.2412, 0.3722]], "relaxed_in": "r²SCAN+rVV10", "starting_structure": "a calculated one from the Open Quantum Materials Database"}, "values": {"r²SCAN_gap_without_the_coupling_eV": 0.73, "r²SCAN_gap_with_the_coupling_eV": 0.56, "valence_top_at": "Γ", "conduction_bottom_at": "Γ", "valence_spin_splitting_meV": 0, "valence_spin_splitting_coefficient_α_eV_Å": 0, "conduction_spin_splitting_meV": 0, "conduction_spin_splitting_coefficient_α_eV_Å": 0}, "ground_state": {"method": "r²SCAN+rVV10", "program": "dft", "energy_above_hull_meV_per_atom": 56, "magnetic_order": "none"}, "notes_on_the_results": {"notes": ["Without the coupling, the valence edge at Γ has three levels within 639 meV. With it, the second pair of levels there lies 387 meV lower than the first, and the third 986 meV lower. The closest fit to one threefold level has a split-off energy of 624 meV. That doesn't count as a value, since levels so far apart may be unrelated, and fit by chance.", "Without the coupling, the conduction edge isn't a threefold level that lies clear of the other bands, so it gets no split-off energy.", "The remaining notes are on the crystal's structure and ground state.", "Another structure of this formula, one from the Materials Project in space group P-42_1m, lies 54 meV per atom below the crystal."]}, "run_times": {"this_property": ["r²SCAN single point (16 atoms, 24 k-points): 24 s on 4 vCPUs (Intel Xeon).", "r²SCAN single point (16 atoms, 72 k-points): 10 s on 16 vCPUs (AMD EPYC).", "r²SCAN single point with band energies (16 atoms, 48 k-points, bands at 94 k-points): 37 s on 16 vCPUs (Intel Xeon).", "r²SCAN single point with band energies (16 atoms, 48 k-points, bands at 6 k-points): 52 s on 4 vCPUs (Intel Xeon).", "r²SCAN+SOC single point with band energies (16 atoms, 36 k-points, with a search for the band edges over many further k-points): 34 s on 16 vCPUs (Intel Xeon).", "Together these used 27 vCPU-minutes."]}}